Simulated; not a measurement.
{"property": "migration barrier of a dopant or an impurity", "host": "Co", "host_structure": "hcp", "guest": "H", "defect": "interstitial H", "definition": "The highest point of the lowest path that was found on which the guest can travel without end in at least one direction, counted from the defect's lowest form (a form is a relaxed local minimum). As for diffusion in equilibrium, the path needn't pass through that form, though a guest that starts there has to get out of it first. The guest may take a host atom's site while that atom stays beside it (within 3.3 Å for the lowest form, unless the path has a lower one, and about 4.7 Å on the way). It leaves out the energy to form the defect, and any trapping at others.", "method": "Plane-wave PAW DFT in our DFT code, on the host's r²SCAN lattice, with the supercell fixed and all atoms free. Forms were relaxed from many starts and joined by climbing-image elastic bands, in r²SCAN at 420 eV, in 96 sites with 2×2×2 k-points. In all it took 21 relaxations and 22 bands in r²SCAN. r²SCAN's barrier is from single points on the deciding structures, at 520 eV with 5×5×4 k-points. The moments were free, from one start in which none was reversed. There is no zero-point, thermal, spin–orbit or added dispersion term.", "known_errors": "r²SCAN missed 13 measured barriers of H, C, N and O in elemental metals by 0.18 eV on average (at worst 0.60 too high). No compound was checked. The search can miss a lower form or path. A second one, with other random starts and twice the effort, moved 3 of 97 barriers by over 0.1 eV. VASP, on the same structures, came within 0.02 eV of 18 r²SCAN barriers of closed-shell defects in hosts with a gap, on average, and 0.11 at worst.", "doubts": ["In r²SCAN this host's supercell distorts by itself, as its close-packed layers shift by about 0.02 Å into pairs, which gains about 0.3 eV. That is probably the functional's error. The resting form and the saddle needn't keep the same amount of it, so the barrier and any activation energy may be off by a part of that gain."], "migration_barrier_eV": {"r2SCAN": 0.57}, "r2SCAN_barrier_is_for_travel": "in all three dimensions, to within about 0.05 eV", "directions": {"about": "These are r²SCAN's as relaxed, and those by extent count from form A. Directions and planes are in the conventional cell, and stand for their equivalents, which together may span more dimensions than one path does. All but the lowest had a lighter search, and so are upper bounds.", "r2SCAN_barriers_by_extent_of_travel_eV": {"within the (0 0 1) plane": 0.57, "in all three dimensions": 0.57}}, "path": {"about": "Structures and energies here are r²SCAN's as relaxed, before the final single points, and energies count from form A. A letter stands for all of a form's copies by symmetry, and a hop may be taken either way. Up to five of the lowest forms are listed, with those on the path. Other atoms than those named may lie well off their sites.", "forms": {"A": {"r2SCAN_energy_eV": 0.0, "is": "H between the sites. Nearest to the guest are 6 Co at 1.79 to 1.80 Å."}, "B": {"r2SCAN_energy_eV": 0.4, "is": "H between the sites. Nearest to the guest are 4 Co at 1.60 to 1.62 Å."}}, "hops": [{"hop": 1, "between": ["A", "B"], "largest_moves": "H by 1.5 Å", "r2SCAN_energies_along_it_eV": [0.0, 0.27, 0.57, 0.53, 0.4], "is_the_highest": true}], "a_sequence_of_hops_that_repeats": [1, 1], "at_the_highest_saddle": "Nearest to the guest are 3 Co at 1.56 Å and 1 Co at 2.06 Å."}, "r2SCAN_as_relaxed_by_sites_in_the_supercell_eV": {"96": 0.57}, "structures": {"about": "The cells are the host's r²SCAN ones. The atoms are those within 4.5 Å of the guest, in Å from it, as r²SCAN relaxed them. The saddle needn't lie beside the lowest form.", "space_group": "P6_3/mmc (194)", "conventional_cell_ang": [[2.472, 0.0, 0.0], [-1.236, 2.141, 0.0], [0.0, 0.0, 4.018]], "supercell_ang": [[9.887, 0.0, 0.0], [-4.944, 8.563, 0.0], [0.0, 0.0, 12.053]], "lowest_form": ["H 0.00 0.00 0.00", "Co 1.26 -0.73 -1.04", "Co -1.26 0.73 1.04", "Co -0.01 1.46 -1.04", "Co -1.27 -0.72 -1.04", "Co 0.01 -1.46 1.04", "Co 1.27 0.72 1.04", "Co 2.47 1.43 -1.03", "Co 0.01 2.86 1.03", "Co -2.47 -1.44 1.03", "Co -0.01 -2.86 -1.03", "Co -2.49 1.44 -1.03", "Co 2.49 -1.44 1.03", "Co -1.23 0.71 -3.00", "Co 1.23 -0.71 3.00", "Co 1.24 0.71 -3.00", "Co 0.01 -1.43 -3.00", "Co -0.01 1.43 3.00", "Co -1.24 -0.71 3.00", "Co -2.47 2.85 1.03", "Co 3.71 -0.71 -1.03", "Co -3.71 0.71 1.03", "Co 2.47 -2.85 -1.03", "Co 1.23 3.57 -1.03", "Co -1.23 -3.57 1.03", "Co -2.48 -2.85 -1.03", "Co 2.48 2.85 1.03", "Co -1.24 3.57 -1.03", "Co -3.72 -0.71 -1.03", "Co 1.24 -3.58 1.03", "Co 3.72 0.71 1.03", "Co 0.01 2.85 -2.99", "Co -2.47 -1.43 -2.99", "Co -0.01 -2.85 2.99", "Co 2.47 1.43 3.00", "Co 2.48 -1.43 -2.99", "Co -2.48 1.43 2.99"], "highest_saddle": ["H 0.00 0.00 0.00", "Co 0.50 0.27 1.46", "Co -0.86 1.05 -0.78", "Co 0.48 -1.27 -0.78", "Co 1.67 0.96 -0.71", "Co -2.01 0.26 1.34", "Co -0.76 -1.89 1.34", "Co -2.03 -1.17 -0.73", "Co 0.45 0.24 -2.69", "Co -0.77 2.40 1.34", "Co 1.71 -1.90 1.34", "Co 0.44 3.12 -0.72", "Co 1.71 2.40 1.34", "Co 2.93 -1.18 -0.72", "Co 2.95 0.25 1.34", "Co -2.03 0.24 -2.70", "Co -0.79 -1.90 -2.70", "Co -0.80 -3.33 -0.72", "Co -3.28 0.97 -0.72", "Co -0.79 0.98 3.32", "Co 0.46 -1.18 3.32", "Co -0.78 2.40 -2.71", "Co 1.71 -1.90 -2.71", "Co -2.04 3.13 -0.72", "Co 1.69 -3.33 -0.72", "Co 1.71 0.98 3.33", "Co 1.69 2.38 -2.68", "Co -3.23 -1.89 1.33", "Co 2.92 0.25 -2.68", "Co -2.01 -1.17 3.30", "Co -3.24 2.39 1.33", "Co 0.47 -4.03 1.33", "Co 2.91 3.10 -0.72", "Co 4.14 0.96 -0.72"]}, "warnings_in_any_run_including_those_set_aside": {"cutoff_below_recommended": "The cutoff of 420 eV is below the recommended 500 eV.", "neb_end_point": "The last end point is at least 0.381 eV higher than another geometry on the same side of the energy maximum, so the barrier from this end point is underestimated."}, "run_times": ["a stretch of the search, which is many r²SCAN relaxations and elastic bands, in our DFT code, 4 runs (97 atoms): 2,611 to 6,738 s each on 32 vCPUs (AMD EPYC).", "r²SCAN single point, at the higher cutoff and on the finer mesh, in our DFT code, 4 runs (97 atoms): 415 to 618 s each on 16 vCPUs (AMD EPYC).", "r²SCAN single point, at the higher cutoff and on the finer mesh, in our DFT code, 4 runs (97 atoms): 483 to 692 s each on 32 vCPUs (AMD EPYC)."]}